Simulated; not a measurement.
{"material": "amorphous SiO₂/largely crystalline HfO₂ with an oxide layer of 75% Tl and 25% La", "family": "dipole layers between amorphous silica and largely crystalline hafnia", "design": {"dopant": "Tl", "codopant": "La", "share": 25}, "added_cations_1e14_per_cm2": {"La": 1.81, "Tl": 5.44}, "method": "Learned potentials made this structure. NEP89 quenched the two films, and PET-MAD relaxed them, and then, with every mass set to 25 u, melted the middle of the stack at 5000 K, held it at 3200 K for 4.5 ps, cooled it to 1400 K in 9 ps and then to 100 K, and relaxed it. r²SCAN at 500 eV (PAW, Γ point, dipole correction) then relaxed it for up to 12 steps, towards 0.12 eV/Å. Atoms tagged 0 stayed where the potentials put them, and those tagged 2 moved as one body. The undoped stacks' and crystalline oxides' values were calculated beforehand in the DFT code, with the same PAW files. A threshold shift is the vacuum step of a blank, which is the same stack with a layer of HfO₂, less this stack's.", "check_against_measurements": "This method missed its check: for six elements, differences between mean shifts were 0.32 V off, where 0.25 was allowed and predicting no change gives 0.44. That supports a large change's direction, and not its size. The other quantities are unchecked. No measured shift was compared for Tl.", "limits": "There is no silicon channel, gate metal or fixed charge, and the layer was put at the interface by hand. The potentials have no explicit long-range electrostatics. PET-MAD's energies favour large dipoles more than r²SCAN's do, so it probably exaggerates differences between layers. The slab's free faces can set its gap. The melt's height is fixed by an assumed volume for each oxide, which the added thickness mostly repeats.", "note": "This is one small glass. Its step scatters from glass to glass by 0.6 to 1.2 V, depending on the layer, so only the mean of many is a prediction. A state's shares are as the DFT code divides it among the atoms, and another division would give other shares.", "zero_of_the_shifts": "The blank only adds HfO₂ to HfO₂, which should shift nothing, yet its vacuum step lies 0.26 ± 0.05 V from that of the stack with no layer, for an unknown cause. So the zero of these shifts is unsure by about that much, and those from the blank were mostly more negative than the measured ones.", "threshold_shift_of_all_cells_V": {"mean": -1.09, "standard_error": 0.087, "cells": 125, "mean_from_the_stack_with_no_layer": -0.82}, "r2SCAN": {"vacuum_step_hafnia_less_silica_eV": 1.925, "slab_gap_eV": 1.788, "highest_filled_state_shares": {"O": 0.59, "Si": 0.0, "Hf": 0.04, "La": 0.01, "Tl": 0.37}, "lowest_empty_state_shares": {"O": 0.4, "Si": 0.05, "Hf": 0.0, "La": 0.0, "Tl": 0.55}, "threshold_shift_V": -2.875, "largest_force_left_eV_per_angstrom": 0.069, "dopants": {"La": {"effective_coordination_number": 5.18, "oxygen_bond_angstrom": 2.399, "share_of_its_oxygens_on_Si": 0.42, "share_of_its_oxygens_on_Hf": 0.58}, "Tl": {"effective_coordination_number": 3.74, "oxygen_bond_angstrom": 2.613, "share_of_its_oxygens_on_Si": 0.5, "share_of_its_oxygens_on_Hf": 0.5}}, "Si_O_Si_bridges": 46, "oxygens_on_one_Si": 4, "O_O_bonds": 0}, "structure_from_the_learned_potentials": {"cell_angstrom": [10.5, 10.5, 29.0], "elements": "O O O O Si O O Si O O O Si O O Si O O Si O O O O O O O O O O Si O Si O Si O O Si O Si O O O O Si O Si O O Si O O Si Si Si O O Si O O O O O Si Si O Si Si O Si Si Si O O O O O O O O O O Hf Hf Hf Hf Hf O Hf O O Hf Hf O O O O O O O O Hf O O O Hf Hf O Hf O O Hf Hf O Hf O O Hf O O O O O O Hf O O Hf Hf Hf O O Hf Hf Hf O Hf O O O O O O O O O La O Tl O La O O Tl Tl O Tl Tl O Tl", "tags": "01000010101100001000110010110110011101110110101010101000111111100011011021212121222121112212122222112212122111122221211112211211211122221111122111111111111111", "positions_angstrom": [[1.927, 1.31, 7.518], [8.729, 9.095, 12.285], [3.949, 4.829, 5.747], [0.362, 1.265, 5.397], [1.901, 1.433, 5.885], [4.692, 8.739, 5.262], [6.552, 6.416, 12.148], [2.369, 4.428, 5.877], [1.59, 1.671, 12.159], [0.579, 6.617, 7.32], [0.689, 6.626, 11.698], [5.078, 5.872, 12.636], [9.398, 4.539, 7.098], [5.057, 4.369, 7.947], [8.849, 8.543, 5.942], [2.846, 0.21, 5.37], [0.848, 9.439, 11.832], [0.757, 1.27, 8.634], [10.086, 7.746, 5.221], [2.122, 8.178, 5.742], [9.354, 0.794, 11.751], [8.829, 5.38, 11.331], [7.41, 8.107, 5.309], [7.438, 3.297, 8.323], [5.454, 2.919, 10.019], [5.612, 6.641, 6.556], [4.906, 7.981, 9.467], [2.451, 8.269, 10.152], [5.364, 5.053, 6.516], [0.491, 4.015, 11.707], [4.399, 3.093, 11.264], [6.166, 9.104, 7.381], [8.04, 3.655, 6.846], [2.923, 3.448, 10.764], [0.08, 5.19, 9.407], [8.846, 8.398, 9.126], [9.86, 1.13, 7.83], [10.063, 10.052, 12.655], [4.417, 1.488, 11.697], [0.773, 2.48, 9.653], [2.357, 2.89, 5.323], [8.324, 9.865, 9.648], [7.516, 6.156, 10.878], [6.804, 4.389, 6.035], [1.42, 2.842, 11.123], [1.598, 4.3, 7.332], [4.341, 9.393, 11.587], [5.981, 8.136, 6.073], [6.687, 0.226, 11.513], [1.528, 5.65, 5.122], [5.169, 0.208, 11.032], [9.491, 1.085, 6.242], [6.177, 3.992, 9.087], [8.904, 10.156, 5.791], [3.611, 9.394, 7.568], [0.962, 7.053, 5.803], [4.93, 4.246, 12.27], [10.347, 8.177, 9.629], [7.858, 7.399, 9.904], [1.101, 10.404, 9.426], [6.594, 5.276, 9.873], [8.194, 10.254, 11.229], [3.9, 8.002, 10.764], [8.875, 8.168, 7.516], [4.966, 9.235, 8.46], [0.256, 5.11, 7.836], [4.016, 6.685, 11.645], [10.449, 5.406, 11.041], [3.306, 9.262, 5.969], [1.039, 9.026, 10.272], [5.112, 0.09, 9.376], [8.444, 2.309, 6.022], [2.55, 6.534, 23.816], [2.348, 0.105, 20.319], [2.546, 1.284, 23.819], [7.848, 0.295, 18.178], [6.048, 8.974, 23.875], [2.457, 2.586, 19.363], [4.295, 1.324, 21.865], [4.24, 0.193, 18.587], [9.549, 5.162, 22.345], [4.298, 2.577, 23.449], [0.799, 7.826, 23.446], [9.542, 4.227, 18.184], [7.797, 7.826, 23.446], [2.968, 9.327, 16.888], [0.833, 6.588, 19.657], [9.592, 9.314, 16.527], [7.797, 1.326, 21.864], [0.798, 2.576, 23.447], [4.375, 1.952, 19.472], [2.549, 8.974, 23.878], [0.931, 8.219, 18.144], [0.8, 4.048, 22.058], [0.794, 1.325, 21.863], [2.549, 3.725, 23.876], [9.547, 6.53, 23.817], [7.796, 6.576, 21.862], [3.957, 5.896, 17.664], [2.634, 9.257, 18.892], [6.046, 6.533, 23.816], [9.548, 3.722, 23.87], [9.635, 7.758, 19.867], [2.551, 10.412, 22.35], [9.537, 9.303, 18.547], [6.048, 1.284, 23.819], [6.048, 5.163, 22.346], [7.933, 5.354, 18.113], [9.556, 5.289, 20.214], [7.899, 6.52, 19.723], [4.015, 0.649, 16.408], [7.798, 9.299, 22.059], [6.048, 10.413, 22.349], [9.549, 8.97, 23.87], [6.049, 3.724, 23.873], [7.807, 1.512, 19.784], [4.296, 6.574, 21.86], [0.825, 0.19, 18.174], [4.631, 8.179, 18.791], [2.533, 7.702, 20.078], [6.018, 5.734, 20.178], [4.298, 4.047, 22.059], [4.298, 7.825, 23.447], [6.218, 0.133, 20.241], [0.057, 10.327, 14.129], [7.799, 2.577, 23.447], [6.1, 9.557, 18.488], [0.858, 1.461, 19.739], [4.298, 9.297, 22.06], [2.521, 5.262, 20.226], [1.031, 9.598, 16.061], [4.132, 6.354, 19.645], [9.55, 10.412, 22.347], [0.802, 9.299, 22.06], [2.549, 5.162, 22.346], [7.798, 4.049, 22.058], [9.558, 0.114, 20.213], [7.556, 8.199, 18.618], [6.254, 2.714, 19.504], [0.645, 5.364, 18.052], [4.458, 2.359, 17.416], [9.549, 1.28, 23.819], [0.797, 6.573, 21.862], [9.6, 2.59, 19.422], [2.699, 0.124, 13.396], [9.16, 3.244, 16.568], [2.528, 4.087, 16.912], [2.061, 0.821, 15.641], [4.225, 7.53, 16.055], [2.07, 8.464, 14.72], [4.775, 6.22, 14.145], [6.491, 3.928, 16.532], [1.426, 6.235, 13.878], [5.598, 9.652, 16.544], [0.065, 2.82, 14.717], [7.866, 0.373, 15.539], [4.522, 0.688, 14.542], [5.182, 1.616, 6.994]]}, "structure_after_r2SCAN": {"cell_angstrom": [10.5, 10.5, 29.0], "elements": "O O O O Si O O Si O O O Si O O Si O O Si O O O O O O O O O O Si O Si O Si O O Si O Si O O O O Si O Si O O Si O O Si Si Si O O Si O O O O O Si Si O Si Si O Si Si Si O O O O O O O O O O Hf Hf Hf Hf Hf O Hf O O Hf Hf O O O O O O O O Hf O O O Hf Hf O Hf O O Hf Hf O Hf O O Hf O O O O O O Hf O O Hf Hf Hf O O Hf Hf Hf O Hf O O O O O O O O O La O Tl O La O O Tl Tl O Tl Tl O Tl", "tags": "01000010101100001000110010110110011101110110101010101000111111100011011021212121222121112212122222112212122111122221211112211211211122221111122111111111111111", "positions_angstrom": [[1.927, 1.31, 7.518], [8.71, 9.123, 12.257], [3.949, 4.829, 5.747], [0.362, 1.265, 5.397], [1.901, 1.433, 5.885], [4.692, 8.739, 5.262], [6.552, 6.416, 12.133], [2.369, 4.428, 5.877], [1.61, 1.638, 12.108], [0.579, 6.617, 7.32], [0.724, 6.628, 11.661], [5.087, 5.83, 12.605], [9.398, 4.539, 7.098], [5.057, 4.369, 7.947], [8.849, 8.543, 5.942], [2.846, 0.21, 5.37], [0.796, 9.478, 11.832], [0.757, 1.27, 8.634], [10.086, 7.746, 5.221], [2.122, 8.178, 5.742], [9.328, 0.828, 11.695], [8.847, 5.401, 11.326], [7.41, 8.107, 5.309], [7.438, 3.297, 8.323], [5.422, 2.883, 9.958], [5.612, 6.641, 6.556], [4.883, 7.966, 9.446], [2.445, 8.287, 10.169], [5.364, 5.053, 6.516], [0.49, 4.005, 11.679], [4.385, 3.065, 11.234], [6.166, 9.104, 7.381], [8.04, 3.655, 6.846], [2.922, 3.44, 10.716], [0.066, 5.195, 9.396], [8.838, 8.406, 9.131], [9.86, 1.13, 7.83], [10.02, 10.111, 12.66], [4.409, 1.481, 11.703], [0.782, 2.497, 9.622], [2.357, 2.89, 5.323], [8.283, 9.865, 9.622], [7.526, 6.156, 10.878], [6.804, 4.389, 6.035], [1.422, 2.829, 11.112], [1.598, 4.3, 7.332], [4.355, 9.355, 11.602], [5.981, 8.136, 6.073], [6.676, 0.246, 11.491], [1.528, 5.65, 5.122], [5.147, 0.186, 11.076], [9.491, 1.085, 6.242], [6.184, 3.987, 9.092], [8.904, 10.156, 5.791], [3.611, 9.394, 7.568], [0.962, 7.053, 5.803], [4.967, 4.217, 12.193], [10.344, 8.2, 9.615], [7.852, 7.385, 9.878], [1.109, 10.402, 9.409], [6.606, 5.258, 9.88], [8.18, 10.276, 11.208], [3.896, 7.986, 10.765], [8.875, 8.168, 7.516], [4.966, 9.235, 8.46], [0.256, 5.11, 7.836], [4.024, 6.656, 11.622], [10.468, 5.407, 11.04], [3.306, 9.262, 5.969], [1.027, 9.039, 10.298], [5.075, 0.072, 9.403], [8.444, 2.309, 6.022], [2.566, 5.934, 23.876], [2.362, -0.528, 20.368], [2.562, 0.685, 23.878], [7.852, -0.271, 18.264], [6.064, 8.374, 23.934], [2.547, 1.953, 19.45], [4.311, 0.724, 21.924], [4.219, -0.434, 18.603], [9.565, 4.563, 22.404], [4.314, 1.977, 23.508], [0.815, 7.226, 23.506], [9.549, 3.643, 18.27], [7.813, 7.227, 23.506], [2.924, 8.704, 16.814], [0.838, 6.014, 19.731], [9.635, 8.885, 16.561], [7.813, 0.727, 21.923], [0.814, 1.976, 23.507], [4.46, 1.262, 19.619], [2.565, 8.375, 23.938], [0.892, 7.626, 18.275], [0.816, 3.448, 22.118], [0.81, 0.726, 21.922], [2.565, 3.126, 23.936], [9.563, 5.931, 23.876], [7.812, 5.976, 21.921], [4.14, 5.218, 17.753], [2.616, 8.663, 18.89], [6.062, 5.933, 23.876], [9.564, 3.122, 23.929], [9.617, 7.171, 19.945], [2.567, 9.813, 22.409], [9.551, 8.709, 18.605], [6.064, 0.684, 23.878], [6.064, 4.563, 22.405], [7.947, 4.777, 18.161], [9.557, 4.693, 20.268], [7.909, 5.932, 19.786], [4.092, 0.096, 16.455], [7.814, 8.7, 22.118], [6.064, 9.813, 22.408], [9.565, 8.371, 23.929], [6.065, 3.125, 23.933], [7.856, 0.95, 19.866], [4.312, 5.974, 21.919], [0.898, -0.375, 18.215], [4.669, 7.57, 18.785], [2.569, 7.126, 20.101], [6.042, 5.152, 20.251], [4.314, 3.448, 22.119], [4.314, 7.225, 23.506], [6.154, -0.4, 20.283], [-0.064, 10.436, 14.142], [7.815, 1.977, 23.507], [6.131, 9.002, 18.546], [0.918, 0.868, 19.815], [4.314, 8.698, 22.119], [2.543, 4.686, 20.267], [1.027, 9.314, 16.075], [4.163, 5.777, 19.733], [9.566, 9.813, 22.406], [0.818, 8.699, 22.12], [2.565, 4.562, 22.406], [7.814, 3.449, 22.117], [9.594, -0.491, 20.253], [7.561, 7.619, 18.668], [6.297, 2.133, 19.598], [0.638, 4.779, 18.119], [4.6, 1.731, 17.505], [9.565, 0.681, 23.879], [0.813, 5.974, 21.922], [9.64, 1.995, 19.499], [2.639, 0.047, 13.489], [9.266, 2.591, 16.665], [2.565, 3.428, 17.112], [2.141, 0.49, 15.778], [4.46, 6.955, 16.295], [1.797, 8.479, 14.448], [4.776, 6.077, 14.122], [6.294, 3.454, 16.72], [1.489, 6.203, 13.87], [5.63, 9.081, 16.602], [0.115, 2.724, 14.8], [7.975, 0.152, 15.704], [4.557, 0.294, 14.582], [4.881, 1.701, 7.341]]}, "run_times": ["melt and quench of 2 cells with the learned potential PET-MAD, 64 runs (158 atoms): 2,806 to 4,915 s each on 4 vCPUs (AMD EPYC, Intel Xeon).", "r²SCAN relaxation, 125 runs (158 atoms): 82 to 870 s each on 16 vCPUs (AMD EPYC, Intel Xeon).", "HSE06 single point, 4 runs (158 atoms): 416 to 994 s each on 16 vCPUs (AMD EPYC, Intel Xeon)."]}